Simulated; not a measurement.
{"formula": "SrMg2Cd4", "space_group": "I4/mmm", "property": "Bader charges", "method": {"name": "r²SCAN, with Bader's analysis of the density", "program": "our DFT code", "known_error": "In our tests on over 100 crystals, our DFT code's and VASP's mean charges of an element differed by 0.01 e in the median, and by about 0.3 e at most, in perchlorates, where our DFT code's match a calculation with all the electrons."}, "notes": ["A Bader charge is not an oxidation state: in a salt it's usually smaller, and in an alloy it also counts how the atoms share the space.", "Our own script averages the atoms' charges, and gives any maximum of the density on a bond between two like atoms of a non-metal or metalloid to those atoms.", "Electrons between the atoms, as in an electride, count as an atom's unless the density has a maximum there."], "structure": {"cell": {"a": 7.544, "c": 5.876}, "sites": [["Sr", "2a", 0, 0, 0], ["Mg", "4d", 0, 0.5, 0.25], ["Cd", "8h", 0.3088, 0.3088, 0]], "relaxed_in": "r²SCAN", "starting_structure": "a calculated one from the Open Quantum Materials Database"}, "values": {"mean_charges_e": {"Sr": 1.33, "Mg": 1.41, "Cd": -1.04}, "mean_basin_volumes_Å3": {"Sr": 20.3, "Mg": 8.3, "Cd": 32.6}}, "ground_state": {"method": "r²SCAN", "program": "our DFT code", "energy_above_hull_meV_per_atom": 0, "magnetic_order": "none"}, "run_times": {"this_property": ["Our DFT code, r²SCAN single point with Bader charges (7 atoms, 9×9×9 k-mesh): 18 s on 4 vCPUs (Intel Xeon)."]}}